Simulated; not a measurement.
{"formula": "Ag2IrF6", "space_group": "C2/m", "property": "band gap", "method": {"name": "HSE06, without phonons or spin–orbit coupling", "program": "The DFT code (and the DFT code for the ground state's spin–orbit coupling)", "known_error": "In our one test on a magnet of a 4d or 5d metal HSE06's gap was about 2 eV wider than the measured one, and in 44 magnetic insulators of 3d metals it missed by 0.7 eV on average."}, "notes": ["The least direct gap is taken within one spin.", "HSE06's band edges were sought on its k-mesh, at points where the ground state's bands lie at or near their edges, and where its own levels pointed to a narrower gap. So a place that symmetry doesn't fix is usually taken from those bands, and is only rough.", "Spin–orbit coupling, which is left out, may change this gap.", "An atomic sphere holds only a third to three quarters of a 4d or 5d ion's spin.", "Coordinates of k are in the reciprocal axes of the conventional cell.", "The remaining notes are on the crystal's structure and ground state.", "The magnetic orders were compared without spin–orbit coupling, which is strong on Ir, and can change which is lowest.", "r²SCAN can choose the wrong magnetic order, or give one to a crystal that really has none."], "caution": "The crystal's structure or ground state is in some doubt; see the notes after the results.", "values": {"band_gap_eV": 1.68, "gap_type": "indirect", "valence_top_at": "Γ", "conduction_bottom_at": "zone-boundary point k = (0.5, 0.5, −0.5)", "least_direct_gap_eV": 1.86, "least_direct_gap_at": "near k = (0.14, 0, −0.08)", "band_gap_with_spin_orbit_eV": null, "sizes_of_the_largest_moments_within_atomic_spheres_μB": {"Ir": 0.54}}, "structure": {"cell": {"a": 5.83, "b": 9.37, "c": 4.873, "beta": 94.4}, "sites": [["Ag", "4g", 0, 0.3484, 0], ["Ir", "2c", 0, 0, 0.5], ["F", "4i", 0.2748, 0, 0.3023], ["F", "8j", 0.1413, 0.1484, 0.742]], "relaxed_in": "r²SCAN", "starting_structure": "a calculated one, made by putting other elements into a structure from the Materials Project or the Crystallography Open Database and relaxing it with the learned potential PET-OMat"}, "ground_state": {"method": "r²SCAN", "program": "The DFT code, and the DFT code for spin–orbit coupling, in r²SCAN's locally collinear form", "energy_above_hull_meV_per_atom": 0, "band_gap_eV": 0.17, "band_gap_with_spin_orbit_eV": 0.56, "magnetic_order": "ferromagnetic", "kind_of_order_is_decided_in_this_method": false}, "notes_on_the_results": {"notes": ["Both edges belong to the minority spin.", "HSE06 with spin–orbit coupling isn't set up here for magnets. The change that the coupling makes in r²SCAN would leave a gap of 2.06 eV, but what it does to this partly filled shell there needn't hold in HSE06.", "The remaining notes are on the crystal's structure and ground state.", "The crystal's relaxation began in space group P-31m with 9 atoms in the primitive cell, and didn't keep that symmetry.", "The magnetic order is undecided, since the lowest states are too close to rank with confidence.", "The gap depends on the order: in r²SCAN and on the same k-points, another state, with opposed spins and no net moment, has a gap that is 0.10 eV wider.", "Spin–orbit coupling takes the ground state's largest spin moment from 0.50 to 0.08 μB.", "The two runs' gaps are 0.58 eV with the coupling and 0.20 eV without it, and the gap that is given adds that change to the ground state's own. The spins' common axis was held where it started, and another may be lower in energy.", "With spin–orbit coupling, Ir's spin density can point many ways within each atom, and r²SCAN has no unique form for that. The run with it takes the locally collinear form, which follows the spin's direction at each point. The gap and Ir's spin can depend strongly on that choice, and on the code. The projected form, which is the DFT code's default and takes only the spin along one axis, tends to give narrower gaps, and the multicollinear form wider ones. None is known to be the most accurate."]}, "run_times": {"this_property": ["HSE06 single point with band energies, 2 runs (9 atoms, 64 k-points, spin-polarised): 33 s (bands at 3 k-points) and 34 s (bands at 9 k-points) on 16 vCPUs (AMD EPYC)."]}}